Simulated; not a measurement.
{"formula": "Fe3Ni2Rh2", "space_group": "C2/m", "property": "magnetocrystalline anisotropy and orbital moments", "method": {"name": "r²SCAN with spin–orbit coupling, in the projected form, by second variation, summed by tetrahedra, without the spins' canting", "program": "dft", "known_error": "On 20 ferromagnetic metals in our tests, given their measured structures and orders, it had the measured easy direction for 16 and the anisotropy constant within a factor of two for 10, but another order can reverse its sign. r²SCAN has no unique form for spins that can tilt. On 60 random magnets with small cells, in the DFT code but with smearing, older PAW data and coarser k-meshes, the spin–orbit part in its multicollinear form, which we trust less, differed from the projected form's by a median of 21%, and had the other sign for 6."}, "notes": ["The anisotropy field is 2K/M, the magnetic hardness is √(K/μ₀M²), and the bound on the energy product is for a coercivity as large as that field.", "The anisotropy is for 0 K, and includes the dipolar energy. We haven't tested the orbital moments against measurements.", "An element's sites are numbered as they come in the structure.", "The remaining notes are on the crystal's structure and ground state.", "r²SCAN puts the magnetic metals Cr, Fe and Co too low in energy beside many of their compounds, so one that has been made can seem unstable, most of all where that element is among its competing phases.", "r²SCAN can give a metal moments that are too large, or that the real one lacks, and can choose the wrong order."], "caution": "The crystal's structure or ground state is in some doubt; see the notes after the results.", "structure": {"cell": {"a": 8.105, "b": 3.659, "c": 5.94, "beta": 100.57}, "sites": [["Fe", "2a", 0, 0, 0], ["Fe", "4i", 0.2934, 0, 0.8458], ["Ni", "4i", 0.1386, 0, 0.4307], ["Rh", "4i", 0.4172, 0, 0.284]], "relaxed_in": "r²SCAN", "starting_structure": "a calculated one from the Alexandria database"}, "values": {"anisotropy_constant_MJ_per_m3": 0.4, "anisotropy_energy_meV_per_magnetic_atom": 0.044, "easy_axis": "[−0.42 0 1]", "hard_axis": "b", "direction_is_clear_of_the_k_point_error": true, "anisotropy_field_T": 0.61, "magnetic_hardness_parameter": 0.43, "bound_on_the_energy_product_kJ_per_m3": 511, "spin_magnetisation_T": 1.66, "orbital_moments_μB": {"spins along [−0.42 0 1]": {"Fe1": 0.064, "Fe2": 0.063, "Ni": 0.056, "Rh": 0.056}, "spins along [1 0 0.93]": {"Fe1": 0.062, "Fe2": 0.06, "Ni": 0.063, "Rh": 0.057}}}, "ground_state": {"method": "r²SCAN", "program": "dft", "energy_above_hull_meV_per_atom": 124, "magnetic_order": "ferromagnetic"}, "notes_on_the_results": {"notes": ["Spin–orbit coupling is added to the collinear state by second variation. In r²SCAN the spin moments within atomic spheres are Fe1 3.07, Fe2 3.15, Ni 0.88, Rh 0.86 μB. The magnetic atoms are taken to be those of Fe1, Fe2 and Ni.", "The easiest direction is [−0.42 0 1]. Spins along [1 0 0.93] cost 0.044 meV per magnetic atom more, and along b, the hardest, 0.125. The barrier between the first two is K = 0.40 MJ/m³, to within about 0.05 from the k-points and how they are summed.", "In meV per magnetic atom, the energy along [1 0 0.93] less that along [−0.42 0 1] is made of +0.053 from spin–orbit coupling in second variation with smearing, +0.000 from removing the smearing and −0.009 from the dipolar fields between the atoms (without a sample's shape). Half the change in each element's spin–orbit energy is Fe +0.063, Ni −0.043, Rh +0.034. That splits what two elements cause together equally between them, and would add up to the first part if second order were exact.", "Orbital moments are means over a site's atoms, projected on orthogonalised (Löwdin) atomic orbitals, in second variation, and positive where parallel to the atom's spin.", "The dipolar part is summed over the spin density of the run without spin–orbit coupling. It leaves out each atom's field on itself, taking an atom to be all the points that lie nearest to it.", "In its projected form, r²SCAN sees the spin density only along the direction that is being tested, so a tilt of the spins away from that direction has no exchange field. Symmetry lets the spins cant when they lie along some of these directions. The projected form leaves out the energy of that canting, which can exceed the whole anisotropy, and reverse its sign.", "The finest k-mesh has 3,840 points. The directions' energies are summed on it by tetrahedra, which have no smearing but converge more slowly with the k-mesh. The density, the spin and orbital moments and the elements' shares have a Gaussian smearing of 0.1 eV. The PAW data and the cutoff, of 561 eV, are the defaults of the DFT code.", "The remaining notes are on the crystal's structure and ground state.", "The ground state leaves out spin–orbit coupling, which is strong on Rh, and can change or remove the moments, and with them the order and any gap."]}, "run_times": {"this_property": ["r²SCAN single point (7 atoms, 480 k-points, spin-polarised): 26 s on 8 vCPUs (Intel Xeon).", "NumPy and SciPy, dipolar sum over the spin density: 2 s on 8 vCPUs (Intel Xeon).", "r²SCAN single point with force-theorem magnetic anisotropy, continued from the converged state (7 atoms, 480 k-points, 3,840-point k-mesh for the non-self-consistent bands, spin-polarised): 4.3 min on 8 vCPUs (Intel Xeon).", "Together these used 38 vCPU-minutes."]}}